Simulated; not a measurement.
{"formula": "BiBO3", "space_group": "R3m", "property": "refractive index and optical absorption", "method": {"name": "r²SCAN with spin–orbit coupling, by independent particles, with the shift that would give HSE06's gap without the coupling, and without excitons, local fields or phonons", "program": "dft", "known_error": "In our tests it missed 15 measured gaps of compounds of Tl, Pb or Bi by 0.4 eV on average, mostly too low, and eight refractive indices were 4% too high."}, "notes": ["Each transition is smeared by 0.1 eV, which limits how well an onset is placed.", "Local fields, which are strong in a molecule or a molecular ion, would lower the index most along its bonds, and can halve the birefringence.", "The remaining notes are on the crystal's structure and ground state.", "With spin–orbit coupling a gap in r²SCAN is usually too narrow, so it needn't be nearer the real one than the gap without."], "caution": "The crystal's structure or ground state is in some doubt; see the notes after the results.", "values": {"refractive_index_at_long_wavelengths": 2.12, "electronic_permittivity": 4.48, "refractive_index_at_589_nm": 2.18, "refractive_index_at_589_nm_by_polarisation": {"across c": 2.24, "along c": 2.06}, "birefringence_at_long_wavelengths": 0.158, "birefringence_at_589_nm": 0.186, "abbe_number": 23, "onset_of_direct_absorption_at_1_per_μm_eV": 4.55, "onset_above_band_gap_eV": 0.44, "onset_of_direct_absorption_at_10_per_μm_eV": 4.65, "direct_absorption_at_589_nm_per_μm": 0, "efficiency_of_an_ideal_solar_cell_0.5_μm_thick_by_direct_absorption_percent": 0.0}, "structure": {"cell": {"a": 5.162, "c": 8.04}, "sites": [["Bi", "3a", 0, 0, 0], ["B", "3a", 0, 0, 0.4967], ["O", "9b", 0.1532, 0.8468, 0.4836]], "relaxed_in": "r²SCAN", "starting_structure": "a calculated one from the Open Quantum Materials Database"}, "ground_state": {"method": "r²SCAN", "program": "dft", "energy_above_hull_meV_per_atom": 44, "magnetic_order": "none"}, "notes_on_the_results": {"notes": ["Every transition is moved up by 0.75 eV, which without the coupling would make the least direct gap 4.94 eV, as in HSE06. The coupling narrows r²SCAN's least direct gap by 0.39 eV, to 3.80 eV, which the shift makes 4.55 eV. It narrows r²SCAN's band gap by 0.36 eV, and the same change turns the 4.46 eV in HSE06 into 4.11 eV.", "Up to 12 eV, the mean ε₂, smoothed by 0.1 eV, has peaks of 5.6 at 5.8 eV and 6.4 at 8.2 eV.", "Without the coupling, by the same functional and shift, absorption would reach 1 per μm at 4.94 eV, which is 0.48 eV above its band gap of 4.46 eV; the index at 589 nm would be 2.13; the Abbe number would be 28.6; a film's efficiency would be 0.0%.", "The remaining notes are on the crystal's structure and ground state.", "Another structure of this formula, a measured one (COD 7209481) in space group P2_1/c, lies 43 meV per atom below the crystal.", "Without spin–orbit coupling, a wide gap in r²SCAN of an oxide of Bi is typically within about 10% of the measured edge of absorption."]}, "run_times": {"this_property": ["r²SCAN single point, 2 runs (5 atoms): 6 s (175 k-points) and 9 s (9×9×9 k-mesh) on 4 vCPUs (Intel Xeon).", "HSE06 single point with band energies (5 atoms, 108 k-points, bands at 4 k-points): 21 s on 16 vCPUs (Intel Xeon).", "r²SCAN+SOC single point with band energies (5 atoms, 175 k-points, with a search for the band edges over many further k-points): 17 s on 4 vCPUs (Intel Xeon).", "r²SCAN+SOC single point with independent-particle optics (5 atoms, 7×7×7 k-mesh, 42×42×42 k-mesh for the optics, 66 bands): 12 min on 16 vCPUs (Intel Xeon).", "r²SCAN single point with independent-particle optics (5 atoms, 7×7×7 k-mesh, 42×42×42 k-mesh for the optics, 33 bands): 78 s on 16 vCPUs (AMD EPYC).", "r²SCAN single point with independent-particle optics (5 atoms, 7×7×7 k-mesh, 33 bands, k·p interpolation between the k-points): 22 s on 4 vCPUs (Intel Xeon).", "Together these used 3.6 vCPU-hours."]}}